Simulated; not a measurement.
{"formula": "BaCe2NpN5", "space_group": "Immm", "property": "effective masses", "method": {"name": "r²SCAN without spin–orbit coupling or phonons, as the bare bands' conductivity masses, averaged over each edge's carriers at 300 K", "program": "The DFT code and BoltzTraP2 26.3.1"}, "notes": ["A carrier's mass is the harmonic mean over directions.", "The distance to the next band is the least at one k-point, among the states within 0.1 eV of the edge.", "The moments are held in their order, which a real crystal may have lost at 300 K. Another order, even of nearly the same energy, can halve or double a heavy mass.", "Values are capped at 50 mₑ. A heavier mass is only rough, and the interpolation's noise can make it far too light.", "In reality an actinide's 5f bands are much changed by spin–orbit coupling and by correlation, which are left out, so the figures for any edge that is made of them are only a rough guide.", "The remaining notes are on the crystal's structure and ground state.", "r²SCAN leaves the 4f electron of trivalent Ce at the Fermi level, which can make an insulator a metal. A partly filled 4f shell has several states in r²SCAN, and a calculation can end in one that is up to 0.1 eV per atom above the lowest.", "A partly filled 5f shell has several states in r²SCAN, and a calculation can end in one that is up to 0.1 eV per atom above the lowest, with another gap and another ranking of the magnetic orders.", "The ground state's moments on neptunium are the spins alone, without the orbital moments that spin–orbit coupling brings. The real moments on neptunium, and their order, may be quite different, or they may vanish.", "r²SCAN puts the filled 5f levels of neptunium too high and the empty ones too low, so the real gap may be much wider than r²SCAN's.", "r²SCAN can choose the wrong magnetic order, or give one to a crystal that really has none."], "caution": "Some of these results are doubtful; see the notes after them.", "values": {"electron_mass_mₑ": 27, "electron_masses_by_direction_mₑ": {"along a": 9.8, "along b": "over 50", "along c": "over 50"}, "electron_density_of_states_mass_mₑ": 22, "effective_density_of_conduction_states_at_300_K_per_cm3": 2.6e+21, "distance_to_the_next_conduction_band_of_its_spin_eV": 0.0, "hole_mass_mₑ": "over 50", "hole_masses_by_direction_mₑ": {"along a": "over 50", "along c": "over 50", "along b": "over 50"}, "hole_density_of_states_mass_mₑ": 24, "effective_density_of_valence_states_at_300_K_per_cm3": 3e+21, "distance_to_the_next_valence_band_of_its_spin_eV": 0.95}, "structure": {"cell": {"a": 4.143, "b": 6.168, "c": 11.783}, "sites": [["Ba", "2a", 0, 0, 0], ["Ce", "4j", 0.5, 0, 0.2779], ["Np", "2c", 0.5, 0.5, 0], ["N", "2d", 0.5, 0, 0.5], ["N", "8l", 0, 0.2327, 0.3573]], "relaxed_in": "r²SCAN", "starting_structure": "a calculated one from the Alexandria database"}, "ground_state": {"method": "r²SCAN", "program": "dft", "energy_above_hull_meV_per_atom": 7, "magnetic_order": "antiferromagnetic"}, "notes_on_the_results": {"notes": ["Electrons: 9.81 mₑ along a, 180 along b and 190 along c, with a harmonic mean of 26.6. Their density-of-states mass, with all bands and valleys, is 22.2 mₑ. At the edge's own wavevector, the next band of its spin lies 0.20 eV higher. Among the states within 0.1 eV of the edge, that vertical distance falls to zero.", "Holes: 75 mₑ along a, 440 along c and 460 along b, with a harmonic mean of 170. Their density-of-states mass, with all bands and valleys, is 24.1 mₑ. At the edge's own wavevector, the next band of its spin lies 1.10 eV lower. Among the states within 0.1 eV of the edge, that vertical distance falls to about 0.95 eV.", "The gap of these bands, 0.10 eV, is well under HSE06's, 0.52, so their edges may be other states than the real ones, or have other shapes.", "The conduction band may be cerium's 4f, which r²SCAN misplaces.", "The magnetic cell is twice as large as the crystal's primitive cell. That folds the bands, so the next band can be the same one, brought from another wavevector."], "on_the_method": {"known_error": "We have no test on magnets or on bands as narrow as its electrons' and holes', whose masses depend strongly on the functional, and whose real carriers often hop as small polarons."}}, "run_times": {"this_property": ["r²SCAN single point with band energies, 5 runs (18 atoms, 324 k-points, spin-polarised): from 85 s (bands at 42 k-points) to 3.2 min (bands at 320 k-points) on 16 vCPUs, summing to 11 min.", "BoltzTraP2, band interpolation and Boltzmann transport (18 atoms, 14 bands, 139 irreducible k-points): 6 s on 4 vCPUs (Intel Xeon).", "Together these used 2.9 vCPU-hours."]}}